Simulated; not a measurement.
{"formula": "AgBi5S8", "space_group": "F-43m", "property": "Bader charges", "method": {"name": "r²SCAN+rVV10, with Bader's analysis of the density", "program": "our DFT code", "known_error": "In our tests on over 100 crystals, our DFT code's and VASP's mean charges of an element differed by 0.01 e in the median, and by about 0.3 e at most, in perchlorates, where our DFT code's match a calculation with all the electrons."}, "notes": ["A Bader charge is not an oxidation state: in a salt it's usually smaller, and in an alloy it also counts how the atoms share the space.", "Our own script averages the atoms' charges, and gives any maximum of the density on a bond between two like atoms of a non-metal or metalloid to those atoms.", "The values leave out spin–orbit coupling.", "The remaining notes are on the crystal's structure and ground state.", "r²SCAN+rVV10 puts Cu's and Ag's filled d levels too high, so such a compound's gap is typically 0.6 to 1.1 eV too narrow, and can close.", "With spin–orbit coupling a gap in r²SCAN+rVV10 is usually too narrow, so it needn't be nearer the real one than the gap without."], "structure": {"cell": {"a": 11.561}, "sites": [["Ag", "4a", 0, 0, 0], ["Bi", "4c", 0.25, 0.25, 0.25], ["Bi", "16e", 0.6295, 0.6295, 0.6295], ["S", "16e", 0.3829, 0.3829, 0.3829], ["S", "16e", 0.87, 0.87, 0.87]], "relaxed_in": "r²SCAN+rVV10", "starting_structure": "a calculated one from the Alexandria database"}, "values": {"mean_charges_e": {"Ag": 0.49, "Bi": 1.38, "S": -0.92}, "mean_basin_volumes_Å3": {"Ag": 24.9, "Bi": 23.2, "S": 30.7}}, "ground_state": {"method": "r²SCAN+rVV10", "program": "our DFT code", "energy_above_hull_meV_per_atom": 65, "magnetic_order": "none"}, "run_times": {"this_property": ["Our DFT code, r²SCAN+rVV10 single point with Bader charges (14 atoms, 5×5×5 k-mesh): 35 s on 4 vCPUs (AMD EPYC)."]}}